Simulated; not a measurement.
{"reaction": "W(C2H4)(CO)5 → W(CO)5 + C2H4", "what": "Loss of C2H4 from pentacarbonyl(ethylene)tungsten as a neutral molecule, in the gas", "ligands": {"C2H4": "ethylene", "CO": "carbonyl"}, "about": "Each species is calculated as one uncharged molecule in vacuum, in its lowest form found, whatever its form in a real solid, liquid or vapour. Molecules are chosen to fill series, and some have never been made.", "series": ["Loss of C2H4 from M(C2H4)(CO)5 as a neutral molecule, in the gas", "Loss of L from W(CO)5L as a neutral molecule, in the gas"], "method": {"program": "The DFT code, in Gaussian basis sets, with all electrons and scalar relativity (X2C).", "structures": "Shapes, conformers and spins were searched with the learned potential OrbMol-v2. The lowest few of each spin were then relaxed in PBE0-D3(BJ), which also gave the harmonic vibrations. That used x2c-TZVPPall on C and H, and the energies' basis on other atoms.", "energies": "Single points on those structures, each with a search for lower electronic states, in x2c-TZVPPall (quadruple zeta from K on) with added diffuse functions, and with no counterpoise correction. Open shells are unrestricted, and so is a singlet where that lowers it. Each species has the spin that is lowest in ωB97M-V, which is the main method. ωB97M(2) is a double hybrid. Its second-order term can fail badly for a partly filled d shell, above all in the first row.", "CCSD(T)": "On restricted Hartree–Fock orbitals, in x2c-TZVPPall, plus MP2's change on going to x2c-QZVPPall with added diffuse functions. Hf to Hg instead have cc-pwCVTZ-PP and cc-pwCVQZ-PP, with core potentials. The valence is correlated, with any shells just under it, and the rest is frozen. It isn't extrapolated to a complete basis.", "thermal_terms": "An ideal gas at 1 bar, of rigid rotors with PBE0-D3(BJ)'s unscaled harmonic vibrations. The entropy of modes under about 100 cm⁻¹ is damped by Grimme's formula. Only one conformer counts, so entropies and free energies of floppy molecules are rough. All the methods share these terms, and the spin–orbit shift.", "charges_and_bond_orders": "Intrinsic charges and spin populations come from the DFT code's own form of intrinsic atomic orbitals, and bond orders are Wiberg–Mayer indices in similar orbitals.", "spin_orbit_coupling": "Its shift is that of self-consistent two-component PBE0, in a triple-zeta basis with spin–orbit core potentials on heavy atoms. A light degenerate radical has its first-order lowering instead, and a free F, Cl or Br atom has its hydride's shift plus that lowering (an atom's from the DFT code's built-in PBE atom)."}, "check_against_measurements": "On 25 measured binding enthalpies of neutral ligands (mostly CO on transition metals, and amines and ethers on group 13), ωB97M-V is off by a mean of 13 kJ/mol (12%), and misses the marks that were set beforehand. Its changes between like molecules are 52% off, and 23 of the 27 clear ones have the right sign. The other methods' mean errors are PBE0-D3(BJ) 14% (a miss), r²SCAN-D4 17% (a miss), ωB97M(2) 27% (a miss), CCSD(T) 9.9% on 18. CCSD(T)'s leaves out 2 cases with a free Cu atom or opposed spins, withheld by a rule made after this check showed that such values can be far off.", "check_of_the_search": "Of 139 random reactions that were searched again, with 2.5 times the effort and other random starts, 0 of 263 species and 2 of 32 saddles came out over 4 kJ/mol lower. The largest fall in a barrier was 41 kJ/mol (13%). The reaction enthalpies moved by a mean of 0.1 kJ/mol (0.04%). That leaves out 1 whose repeat hadn't ended.", "products_less_reactants": {"enthalpy_at_298_K_kJ_per_mol": {"ωB97M-V": 144.3, "PBE0-D3(BJ)": 142.6, "r²SCAN-D4": 138.6, "ωB97M(2)": 153.2, "CCSD(T)": 140.7}, "agreement": "The 5 values agree on its sign. They span 15 kJ/mol, or 10% of ωB97M-V's.", "its_parts_kJ_per_mol": {"ωB97M-V electronic energy": 152.0, "spin–orbit shift": -1.0, "PBE0-D3(BJ) zero-point energy": -8.9, "heating to 298 K": 2.2}, "PBE0-D3(BJ)_entropy_at_298_K_J_per_mol_K": 159, "ωB97M-V_Gibbs_energy_at_1_bar_kJ_per_mol": {"298 K": 97, "500 K": 64, "700 K": 32}, "D3(BJ)_dispersion's_part_of_PBE0's_value_kJ_per_mol": 15.5}, "the_broken_bond_in_PBE0-D3(BJ)": {"ligand": "C2H4", "binds": "by 2 of its 2 possible donor atoms", "distances_Å": {"W–C": [2.394, 2.394]}, "sum_of_those_bonds'_orders": 0.67, "ligand's_intrinsic_charge_e": -0.05, "ligand's_Bader_charge_e": -0.11, "electronic_energy_to_part_the_unrelaxed_fragments_kJ_per_mol": 187, "their_relaxation_afterwards_kJ_per_mol": {"the rest": -8, "the ligand": -29}}, "ceilings_on_the_rate": {"method": "A rough ceiling, as no path was searched: the equilibrium constant, times the rate at which the two products would rejoin if every collision of hard spheres 5 Å across did so, and at most kT/h. A barrier to rejoining, a change of spin or the need to line up makes the real rate lower, perhaps by powers of ten. It's the forward rate alone, in the high-pressure limit, so a small molecule at a reactor's pressure can be far slower, and a surface far faster. The rates aren't checked against measurements, and an error of 10 kJ/mol changes one 8-fold at 300 °C. The methods share their entropies, whose error can be tenfold too, and isn't in the spread.", "200 °C": {"log10_of_the_rate_per_s": {"ωB97M-V": 2.3, "PBE0-D3(BJ)": 2.5, "r²SCAN-D4": 3.0, "ωB97M(2)": 1.3, "CCSD(T)": 2.7}, "spread_across_methods_in_powers_of_ten": 1.6, "in_ωB97M-V": {"set_by": "the products' parting", "ΔH_kJ_per_mol": 142, "log10_of_the_prefactor_of_exp(−ΔH/RT)_per_s": 18.0}}, "300 °C": {"log10_of_the_rate_per_s": {"ωB97M-V": 5.1, "PBE0-D3(BJ)": 5.2, "r²SCAN-D4": 5.6, "ωB97M(2)": 4.3, "CCSD(T)": 5.4}, "spread_across_methods_in_powers_of_ten": 1.3, "in_ωB97M-V": {"set_by": "the products' parting", "ΔH_kJ_per_mol": 141, "log10_of_the_prefactor_of_exp(−ΔH/RT)_per_s": 17.9}}, "400 °C": {"log10_of_the_rate_per_s": {"ωB97M-V": 7.0, "PBE0-D3(BJ)": 7.1, "r²SCAN-D4": 7.4, "ωB97M(2)": 6.3, "CCSD(T)": 7.3}, "spread_across_methods_in_powers_of_ten": 1.1, "in_ωB97M-V": {"set_by": "the products' parting", "ΔH_kJ_per_mol": 139, "log10_of_the_prefactor_of_exp(−ΔH/RT)_per_s": 17.8}}}, "species": [{"species": "W(C2H4)(CO)5", "name": "pentacarbonyl(ethylene)tungsten", "formula": "C7H4O5W", "spin": "singlet", "spins_tried": ["singlet", "triplet", "quintet"], "starts_relaxed": {"by the learned potential": 38, "by DFT, until clearly higher": 6}, "in_PBE0-D3(BJ)": {"bonds_to_the_centre": [{"ligand": "C2H4", "count": 1, "binds": "by 2 of its 2 possible donor atoms", "distances_Å": {"W–C": [2.394, 2.394]}, "sum_of_those_bonds'_orders": 0.67, "ligand's_intrinsic_charge_e": -0.05}, {"ligand": "CO", "count": 4, "distances_Å": {"W–C": 2.042}, "bond_order": 0.81, "relaxed_force_constant_N_per_m": 251, "ligand's_intrinsic_charge_e": -0.04}, {"ligand": "CO", "count": 1, "distances_Å": {"W–C": 2.001}, "bond_order": 0.99, "relaxed_force_constant_N_per_m": 291, "ligand's_intrinsic_charge_e": -0.04}], "angles_degrees": {"C–W–C": [87, 90, 91, 174, 178], "C–W–C2H4": [89, 93, 180]}, "centre's_charge_e": {"intrinsic": 0.28, "Bader": 1.52}, "dipole_moment_D": 2.72, "highest_filled_level_eV": -6.6, "orbital_gap_eV": 4.92, "zero_point_energy_kJ_per_mol": 252.7, "entropy_at_298_K_J_per_mol_K": 503, "strongest_harmonic_infrared_bands_[cm⁻¹,km/mol]": [[599, 103], [622, 71], [2061, 2306], [2077, 3064], [2186, 182]], "atoms_Å": "W 0.000 0.000 0.000; C -1.116 -1.922 -0.889; C -2.051 -1.226 -0.145; H -0.639 -2.803 -0.479; H -1.108 -1.841 -1.968; H -2.311 -1.558 0.852; H -2.780 -0.597 -0.638; C 1.460 -0.960 -1.056; O 2.285 -1.483 -1.643; C 1.384 1.374 0.447; O 2.176 2.158 0.701; C -1.306 1.113 1.108; O -2.022 1.741 1.732; C 0.475 -1.079 1.662; O 0.742 -1.674 2.598; C -0.533 1.028 -1.677; O -0.825 1.607 -2.615"}}, {"species": "W(CO)5", "name": "pentacarbonyltungsten", "formula": "C5O5W", "spin": "singlet", "spins_tried": ["singlet", "triplet", "quintet"], "starts_relaxed": {"by the learned potential": 42, "by DFT, until clearly higher": 4}, "in_PBE0-D3(BJ)": {"bonds_to_the_centre": [{"ligand": "CO", "count": 4, "distances_Å": {"W–C": 2.04}, "bond_order": 0.85, "relaxed_force_constant_N_per_m": 238, "ligand's_intrinsic_charge_e": -0.05}, {"ligand": "CO", "count": 1, "distances_Å": {"W–C": 1.928}, "bond_order": 1.28, "relaxed_force_constant_N_per_m": 385, "ligand's_intrinsic_charge_e": -0.04}], "angles_degrees": {"C–W–C": [89, 90, 178, 179]}, "centre's_charge_e": {"intrinsic": 0.23, "Bader": 1.46}, "dipole_moment_D": 2.82, "highest_filled_level_eV": -6.98, "orbital_gap_eV": 3.47, "zero_point_energy_kJ_per_mol": 109.6, "entropy_at_298_K_J_per_mol_K": 443, "strongest_harmonic_infrared_bands_[cm⁻¹,km/mol]": [[397, 120], [589, 36], [621, 58], [2041, 1027], [2072, 4832]], "atoms_Å": "W 0.000 0.000 0.000; C 0.939 -1.096 -1.442; O 1.513 -1.698 -2.220; C -0.891 1.103 1.466; O -1.339 1.726 2.309; C 1.702 0.277 0.862; O 2.717 0.443 1.375; C -0.261 -1.689 1.114; O -0.358 -2.623 1.759; C 0.305 1.697 -1.091; O 0.524 2.650 -1.675"}}, {"species": "C2H4", "name": "ethylene", "formula": "C2H4", "smiles": "C=C", "spin": "singlet"}], "run_times": ["search over shapes, conformers and spins, with the learned potential OrbMol-v2, 3 runs (6 to 17 atoms): 14 to 174 s each on 4 vCPUs (AMD EPYC).", "PBE0-D3(BJ) relaxations and vibrations, in the DFT code, 2 runs (11 to 17 atoms): 1,379 to 2,359 s each on 8 vCPUs (AMD EPYC).", "single points in four functionals, with PBE0's charges and bond orders, in the DFT code, 2 runs (11 to 17 atoms): 186 to 291 s each on 8 vCPUs (AMD EPYC).", "PBE0-D3(BJ) relaxations and vibrations, in the DFT code (6 atoms): 10 s on 4 vCPUs (AMD EPYC).", "single points in four functionals, with PBE0's charges and bond orders, in the DFT code (6 atoms): 17 s on 4 vCPUs (AMD EPYC).", "PBE0 single points without and with spin–orbit coupling, in the DFT code, 2 runs (11 to 17 atoms): 8 to 22 s each on 8 vCPUs (AMD EPYC).", "CCSD(T) in a triple-zeta basis, and MP2 in a quadruple-zeta one, in the DFT code (17 atoms): 33 s on one H200.", "CCSD(T) in a triple-zeta basis, and MP2 in a quadruple-zeta one, in the DFT code (11 atoms): 418 s on 16 vCPUs (AMD EPYC).", "PBE0 single points without and with spin–orbit coupling, in the DFT code (6 atoms): 3 s on 4 vCPUs (AMD EPYC).", "CCSD(T) in a triple-zeta basis, and MP2 in a quadruple-zeta one, in the DFT code (6 atoms): 5 s on 4 vCPUs (AMD EPYC).", "PBE0-D3(BJ) single points of the two unrelaxed fragments, in the DFT code (11 atoms): 21 s on 8 vCPUs (AMD EPYC)."]}